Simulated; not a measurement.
{"material": "Fm-3m Pd(111) on P-3m1 SiTe₂(0001)", "family": "joints between two conductors", "design": {"substrate": "SiTe2", "film": "Pd", "fit": 1}, "method": "One abrupt interface between two stoichiometric slabs in vacuum, at 0 K, with the film strained to the substrate. Indices are on the axes of each space group's standard setting. Each crystal was relaxed beforehand in r²SCAN+rVV10 in VASP. The learned potential PET-MAD ranked its faces and endings, and with D3 chose the arrangement, and but for magnetic metals and some other magnets set the film's thinning and inner displacements and each slab's far face, which DFT holds as they are. r²SCAN+rVV10 in our DFT code (PAW, 480 eV, dipole correction) relaxed up to 6 Å on each side of the interface, and the same atoms of each slab alone, for up to three pairs of endings. The values are those of the pair with the highest work of separation less the cost of its two cuts, which is the potential's less what the bare slabs gain in DFT.", "check_against_measurements": {"summary": "The works were compared with published values for 30 pairs. The 6 pairs of solid elements, whose values rest on estimated surface energies, were 0.27 J/m² off (root mean square), but the 24 of a metal on a carbide, nitride or boride, mostly measured as liquid drops and then raised by 28% (the median by which the solid metals' calculated surface energies exceed their liquids' measured surface tensions), were 1.3 J/m² too high on average, and their differences hardly beat predicting none (1.15 against 1.26 J/m²). The work functions of 41 faces, nearly all of elements, were 0.31 eV off, and 0.11 eV too low on average. Works between other compounds, and the distance, are unchecked. About a fifth of the library was added after this comparison: most of its magnets, ordered alloys and semimetals, every crystal of over 24 atoms, and those with Pr, Nd or a noble gas.", "properties": {"work of separation": {"bar": "missed, with an error in a change of 1.18 J/m², against a bar of 0.45 and 1.44 for predicting no change", "least_change_taken_as_resolved": "1.45 J/m²"}, "contact potential": {"bar": "missed, with an error in a change of 0.41 eV, against a bar of 0.30 and 0.82 for predicting no change", "least_change_taken_as_resolved": "0.45 eV"}}}, "warnings": ["Nothing tests how far the two crystals would react in time, or whether this interface could be grown. Other faces, endings or oxygen contents can give very different values."], "substrate": {"formula": "SiTe2", "space_group": "P-3m1", "lattice_lengths_A": [3.786, 3.786, 6.783], "face": "(0001)", "cells_in_the_ending": 1, "outer_planes_before_relaxing": "Te, Si at 1.6 Å", "on_the_relaxed_bare_face": "each element's outermost atom lies at a depth of 0.0 Å for Te and 1.6 Å for Si", "bare_work_function_eV": 5.05}, "film": {"formula": "Pd", "space_group": "Fm-3m", "lattice_lengths_A": [3.897, 3.897, 3.897], "face": "(111)", "cells_in_the_ending": 1, "outer_planes_before_relaxing": "Pd, Pd at 2.3 Å", "note": "The lattice lengths are the unstrained crystal's, and the bare levels the strained film's.", "bare_work_function_eV": 5.31}, "fit": "13 cells of Pd(111) on 7 of SiTe₂(0001), with [4-1-3] along [5-4-10], in 86.9 Å² and 120 atoms; the film is strained by +0.8% and +0.8% in the plane and −0.6% along its normal", "values": {"work_of_separation_J_per_m2": 2.23, "shortest_distance_across_A": 2.47, "contact_potential_eV": 0.26}, "standard_errors": {}, "definitions": {"work_of_separation_J_per_m2": "The energy to part the interface into two relaxed slabs, with the film still strained.", "shortest_distance_across_A": "The shortest distance between an atom of the substrate and one of the film.", "contact_potential_eV": "The film's work function less the substrate's, on the bare faces that join."}, "search": ["the learned potential PET-MAD, with D3's dispersion, relaxed 32 placings, and has a work of separation of 2.28 J/m² for this one", "SiTe₂ ends, before relaxing and in one cell of its face, in Te, Si at 1.6 Å"], "other_endings": [], "bonding": "shortest distance across 2.47 Å (Pd–Te, the film's atom first); contacts within 1.17 times their covalent radii and 0.7 Å of both atoms' shortest: Pd–Te 21.9 per nm² at 2.47–2.89 Å", "structure": {"cell_A": [[-1.893, 9.836, 0.0], [-7.572, -6.557, 0.0], [0.0, 0.0, 38.4]], "symbols": "Te Si Te Te Si Te Te Si Te Te Si Te Te Si Te Te Si Te Te Si Te Te Si Te Te Si Te Te Si Te Te Si Te Te Si Te Te Si Te Te Si Te Pd Pd Pd Pd Pd Pd Pd Pd Pd Pd Pd Pd Pd Pd Pd Pd Pd Pd Pd Pd Pd Pd Pd Pd Pd Pd Pd Pd Pd Pd Pd Pd Pd Pd Pd Pd Pd Pd Pd Pd Pd Pd Pd Pd Pd Pd Pd Pd Pd Pd Pd Pd Pd Pd Pd Pd Pd Pd Pd Pd Pd Pd Pd Pd Pd Pd Pd Pd Pd Pd Pd Pd Pd Pd Pd Pd Pd Pd", "substrate_atoms": 42, "positions_from_the_learned_potential_A": [[-3.77, -2.19, 7.65], [-5.66, -3.28, 9.26], [-5.66, -1.1, 10.88], [-3.78, -2.22, 14.11], [-5.63, -3.25, 15.72], [-5.62, -1.01, 17.48], [-5.66, 1.08, 7.65], [-7.55, -0.0, 9.26], [-7.56, 2.18, 10.88], [-5.67, 1.1, 14.11], [-7.57, 0.0, 15.71], [-7.6, 2.25, 17.55], [-1.87, 1.08, 7.65], [-3.76, -0.0, 9.26], [-3.77, 2.18, 10.88], [-1.85, 1.08, 14.12], [-3.77, -0.01, 15.53], [-3.71, 2.08, 17.48], [-3.77, 4.36, 7.65], [-5.66, 3.28, 9.26], [-5.66, 5.46, 10.88], [-3.77, 4.34, 14.19], [-5.64, 3.22, 15.72], [-5.71, 5.37, 17.54], [-7.55, 4.36, 7.65], [-9.44, 3.28, 9.26], [-7.56, -4.38, 10.88], [-7.56, 4.36, 14.23], [-0.04, -0.0, 15.72], [-7.47, -4.38, 17.54], [-7.55, -2.19, 7.65], [-1.87, 3.28, 9.26], [-1.88, 5.46, 10.88], [-7.54, -2.19, 14.19], [-1.86, 3.28, 15.72], [-1.87, 5.46, 17.33], [-1.87, 7.64, 7.65], [-3.76, 6.55, 9.26], [-1.88, -1.1, 10.88], [-1.89, 7.65, 14.19], [-3.77, 6.52, 15.72], [-1.98, -1.11, 17.48], [-1.73, 7.04, 30.75], [-9.16, 2.08, 28.52], [-7.12, -6.16, 26.31], [-1.73, 7.05, 24.13], [-9.14, 2.1, 21.9], [-2.95, 7.95, 19.7], [-8.14, -2.04, 30.75], [-7.99, -0.44, 28.52], [-7.85, 1.16, 26.31], [-8.14, -2.05, 24.13], [-7.97, -0.44, 21.96], [-1.88, 5.45, 19.8], [-6.54, 0.23, 30.75], [-6.39, 1.83, 28.52], [-6.25, 3.43, 26.31], [-6.51, 0.25, 24.1], [-6.33, 1.86, 21.83], [-7.83, 1.06, 19.75], [-6.98, -4.56, 30.75], [-6.83, -2.96, 28.52], [-6.69, -1.37, 26.31], [-6.98, -4.58, 24.09], [-6.83, -2.99, 21.89], [-0.82, 2.96, 19.75], [-5.37, -2.29, 30.75], [-5.23, -0.69, 28.52], [-5.08, 0.9, 26.31], [-5.38, -2.28, 24.08], [-5.21, -0.67, 21.79], [-6.75, -1.43, 19.69], [-3.77, -0.02, 30.75], [-3.63, 1.58, 28.52], [-3.48, 3.17, 26.31], [-3.77, -0.02, 24.05], [-3.62, 1.55, 21.79], [-5.12, 0.89, 19.39], [-7.7, 2.76, 30.75], [-7.56, 4.35, 28.52], [-5.52, -3.89, 26.31], [-7.69, 2.76, 24.09], [-7.56, 4.35, 21.82], [-9.01, 3.65, 19.5], [-6.1, 5.03, 30.75], [-4.06, -3.22, 28.52], [-3.92, -1.62, 26.31], [-6.12, 5.04, 24.09], [-4.12, -3.17, 21.83], [-5.56, -3.87, 19.5], [-4.5, 7.3, 30.75], [-2.46, -0.95, 28.52], [-2.32, 0.65, 26.31], [-4.53, 7.31, 24.1], [-2.49, -0.94, 21.79], [-3.88, -1.63, 19.39], [-1.01, -0.27, 30.75], [-0.86, 1.32, 28.52], [-0.72, 2.92, 26.31], [-1.02, -0.28, 24.08], [-0.87, 1.26, 21.83], [-2.32, 0.7, 19.39], [-4.94, 2.5, 30.75], [-4.79, 4.1, 28.52], [-4.65, 5.7, 26.31], [-4.92, 2.5, 24.08], [-4.82, 4.12, 21.9], [-6.22, 3.46, 19.5], [-3.34, 4.77, 30.75], [-3.19, 6.37, 28.52], [-3.05, 7.97, 26.31], [-3.35, 4.77, 24.13], [-3.2, 6.4, 21.96], [-4.57, 5.77, 19.75], [-2.17, 2.25, 30.75], [-2.02, 3.85, 28.52], [-1.88, 5.44, 26.31], [-2.17, 2.22, 24.1], [-2.05, 3.83, 21.96], [-3.51, 3.27, 19.7]], "relaxed_positions_A": [[-3.77, -2.19, 7.65], [-5.66, -3.28, 9.26], [-5.66, -1.1, 10.88], [-3.77, -2.23, 14.16], [-5.64, -3.25, 15.79], [-5.59, -1.02, 17.48], [-5.66, 1.08, 7.65], [-7.55, -0.0, 9.26], [-7.56, 2.18, 10.88], [-5.68, 1.1, 14.15], [-7.56, 0.02, 15.76], [-7.57, 2.25, 17.54], [-1.87, 1.08, 7.65], [-3.76, -0.0, 9.26], [-3.77, 2.18, 10.88], [-1.83, 1.09, 14.16], [-3.77, -0.01, 15.58], [-3.72, 2.09, 17.49], [-3.77, 4.36, 7.65], [-5.66, 3.28, 9.26], [-5.66, 5.46, 10.88], [-3.76, 4.33, 14.22], [-5.65, 3.25, 15.78], [-5.7, 5.41, 17.54], [-7.55, 4.36, 7.65], [-9.44, 3.28, 9.26], [-7.56, -4.38, 10.88], [-7.55, 4.36, 14.26], [-0.01, -0.01, 15.79], [-7.46, -4.39, 17.55], [-7.55, -2.19, 7.65], [-1.87, 3.28, 9.26], [-1.88, 5.46, 10.88], [-7.53, -2.19, 14.23], [-1.85, 3.27, 15.77], [-1.87, 5.47, 17.36], [-1.87, 7.64, 7.65], [-3.76, 6.55, 9.26], [-1.88, -1.1, 10.88], [-1.89, 7.64, 14.23], [-3.8, 6.53, 15.77], [-1.95, -1.08, 17.49], [-1.76, 7.09, 30.82], [-9.19, 2.12, 28.58], [-7.15, -6.11, 26.37], [-1.74, 7.06, 24.18], [-9.14, 2.08, 21.95], [-2.97, 7.94, 19.73], [-8.17, -1.99, 30.82], [-8.02, -0.4, 28.58], [-7.88, 1.2, 26.37], [-8.15, -2.03, 24.18], [-7.98, -0.45, 22.0], [-1.87, 5.44, 19.83], [-6.57, 0.28, 30.82], [-6.42, 1.87, 28.58], [-6.28, 3.47, 26.37], [-6.53, 0.26, 24.15], [-6.34, 1.84, 21.9], [-7.83, 1.08, 19.77], [-7.0, -4.51, 30.82], [-6.86, -2.92, 28.58], [-6.71, -1.32, 26.37], [-6.99, -4.56, 24.15], [-6.84, -2.99, 21.95], [-0.78, 2.96, 19.78], [-5.4, -2.24, 30.82], [-5.25, -0.65, 28.58], [-5.11, 0.95, 26.37], [-5.39, -2.26, 24.14], [-5.22, -0.67, 21.87], [-6.72, -1.41, 19.73], [-3.8, 0.03, 30.82], [-3.65, 1.62, 28.58], [-3.51, 3.22, 26.37], [-3.78, -0.01, 24.12], [-3.62, 1.55, 21.87], [-5.1, 0.9, 19.45], [-7.73, 2.8, 30.82], [-7.58, 4.39, 28.58], [-5.55, -3.84, 26.37], [-7.7, 2.77, 24.15], [-7.56, 4.35, 21.9], [-9.0, 3.66, 19.59], [-6.13, 5.07, 30.82], [-4.09, -3.17, 28.58], [-3.95, -1.57, 26.37], [-6.12, 5.05, 24.15], [-4.11, -3.18, 21.89], [-5.53, -3.87, 19.59], [-4.53, 7.34, 30.82], [-2.49, -0.9, 28.58], [-2.34, 0.7, 26.37], [-4.53, 7.32, 24.15], [-2.49, -0.95, 21.86], [-3.87, -1.64, 19.44], [-1.03, -0.23, 30.82], [-0.89, 1.37, 28.58], [-0.74, 2.97, 26.37], [-1.02, -0.28, 24.14], [-0.88, 1.26, 21.9], [-2.3, 0.69, 19.46], [-4.96, 2.55, 30.82], [-4.82, 4.14, 28.58], [-4.67, 5.74, 26.37], [-4.94, 2.52, 24.14], [-4.81, 4.11, 21.95], [-6.22, 3.45, 19.6], [-3.36, 4.82, 30.82], [-3.22, 6.41, 28.58], [-3.07, 8.01, 26.37], [-3.35, 4.79, 24.18], [-3.2, 6.38, 22.0], [-4.57, 5.74, 19.78], [-2.2, 2.3, 30.82], [-2.05, 3.89, 28.58], [-1.91, 5.49, 26.37], [-2.18, 2.24, 24.16], [-2.04, 3.82, 22.0], [-3.49, 3.24, 19.74]], "largest_force_eV_per_A": 0.02}, "run_times": ["structure search with the learned potential PET-MAD and D3 (120 atoms): 219 s on 16 vCPUs (AMD EPYC).", "r²SCAN+rVV10 relaxation of a slab in our DFT code, 3 runs (42 to 120 atoms): 50 to 375 s each on 16 vCPUs (AMD EPYC).", "r²SCAN+rVV10 single point of a slab in our DFT code, 3 runs (42 to 120 atoms): 39 to 332 s each on 16 vCPUs (AMD EPYC)."]}